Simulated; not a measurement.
{"formula": "CaYGa3", "space_group": "Cmcm", "property": "relaxed structure and formation energy", "method": {"name": "r²SCAN", "program": "dft", "known_error": "On alloys and other crystals with few anions or none in our tests, it missed measured formation enthalpies by 0.05 eV per atom and volumes by 1.5% on average. Its competing phases and elements may have used any of our builds. Put on one zero, their energies agreed within 0.13 meV per atom in nine of ten, but about one magnetic run in fifty ended in another state."}, "notes": ["A learned potential took the relaxation's first steps, and DFT finished it. No distortion of lower symmetry was looked for, except any that an order of spins or orbitals brings, so the crystal may be unstable against one.", "The hull is built from a list of measured and predicted phases of these elements, in the same method. Most of those were relaxed by a learned potential and then loosely by DFT, which in a few left the potential's cell as it was.", "In our tests the cohesive energies of 22 transition metals missed by 0.4 eV per atom on average, and a compound carries its elements' errors in proportion.", "The states at the Fermi level are averaged over about 0.1 eV.", "A label such as Ga1 counts that element's sites, in the structure's order.", "The formation energy is relative to fcc Ca, hcp Y (ferromagnetic in r²SCAN, unlike the real metal; the moments lower that metal by about 40 meV per Y atom) and α-Ga."], "structure": {"cell": {"a": 4.381, "b": 25.484, "c": 4.166}, "sites": [["Ca", "4c", 0, 0.0733, 0.25], ["Y", "4c", 0, 0.7976, 0.25], ["Ga", "4c", 0, 0.3798, 0.25], ["Ga", "4c", 0, 0.4757, 0.25], ["Ga", "4c", 0, 0.6771, 0.25]], "relaxed_in": "r²SCAN", "before_relaxation": {"source": "a calculated one from the Alexandria database", "space_group": "Cmcm", "cell": {"a": 4.145, "b": 26.218, "c": 4.286}, "sites": [["Ca", "4c", 0, 0.0746, 0.25], ["Y", "4c", 0, 0.7941, 0.25], ["Ga", "4c", 0, 0.3796, 0.25], ["Ga", "4c", 0, 0.476, 0.25], ["Ga", "4c", 0, 0.6775, 0.25]]}}, "values": {"formation_energy_eV_per_atom": -0.634, "energy_above_hull_meV_per_atom": 44, "cohesive_energy_eV_per_atom": 3.58, "band_gap_eV": 0.0, "states_at_fermi_level_per_eV_per_atom": 0.57, "unenhanced_sommerfeld_coefficient_mJ_per_K2_per_mol_of_atoms": 1.34, "density_g_per_cm3": 4.83, "volume_Å3_per_atom": 23.26, "magnetic_order": "none", "dimensions_of_bonding": 3, "is_polar": false, "nearest_neighbours_Å": {"Ga–Ga": 2.42, "Y–Ga": 3.03, "Ca–Ga": 3.25}, "neighbours": {"Ca": "12 Ga at 3.25 to 3.44 Å", "Y": "7 Ga (2 at 3.03, 1 at 3.07 and 4 at 3.09 Å)", "Ga1": "3 Ga (1 at 2.45 and 2 at 2.54 Å), 2 Y at 3.03 Å and 4 Ca at 3.25 Å", "Ga2": "3 Ga (2 at 2.42 and 1 at 2.45 Å) and 6 Ca (4 at 3.27 and 2 at 3.31 Å)", "Ga3": "2 Ga at 2.54 Å (110° apart), 5 Y (1 at 3.07 and 4 at 3.09 Å) and 2 Ca at 3.44 Å"}, "shortest_distances_of_other_pairs_Å": {"Y–Y": 3.88, "Ca–Y": 3.9}, "lowest_mixture_of_other_formulas": [{"formula": "Ca2YGa4", "space_group": "Immm", "share_of_atoms": 0.7, "formation_energy_eV_per_atom": -0.638, "structure_is_from": "Alexandria"}, {"formula": "YGa2", "space_group": "P6/mmm", "share_of_atoms": 0.3, "formation_energy_eV_per_atom": -0.773, "structure_is_from": "the Materials Project"}], "energy_above_that_mixture_meV_per_atom": 44}, "notes_on_the_results": {"notes": ["Another structure of this formula, one from Alexandria in space group Cmcm too but with its atoms arranged differently, lies 42 meV per atom below the crystal. That structure has a formation energy of −0.676 eV per atom and 22.8 Å³ per atom, and is listed with 10 atoms in its primitive cell. On its own mesh of k-points, that structure's gap is zero in r²SCAN.", "No lower state came from starting with parallel or opposed spins. The first, coarse run had moments, which died in the relaxation."]}, "run_times": {"relaxation_and_ground_state": ["The learned potential PET-MAD, first guess at the structure, which DFT may not use (10 atoms): 12 s on 4 vCPUs (Intel Xeon).", "r²SCAN single point, 9 runs (10 atoms): from 8 s (144 k-points, light settings) to 46 s (144 k-points, spin-polarised, light settings) on 4 vCPUs (Intel Xeon), summing to 4.0 min.", "r²SCAN single point, 4 runs (20 atoms, spin-polarised, light settings): from 13 s (100 k-points) to 25 s (72 k-points) on 16 vCPUs, summing to 70 s.", "r²SCAN relaxation, 2 runs (10 atoms, 168 k-points, spin-polarised, 5 steps): 11 to 12 s each on 16 vCPUs (AMD EPYC).", "r²SCAN single point with band energies (10 atoms, 196 k-points, bands at 198 k-points): 17 s on 16 vCPUs (Intel Xeon).", "Together these used 46 vCPU-minutes."]}}